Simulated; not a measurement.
{"formula": "Pu2Cl8F", "space_group": "P-1", "property": "refractive index and optical absorption", "method": {"name": "r²SCAN+rVV10 by independent particles, moved to HSE06's gap, without excitons, local fields, phonons or spin–orbit coupling", "program": "dft", "known_error": "We have no test on magnets, and in our tests on 54 other crystals with direct gaps over 1.2 eV, it missed the refractive index measured below the gap by 3% on average."}, "notes": ["Spin–orbit coupling, which is left out, splits a partly filled f shell, and may change the gap and this spectrum markedly.", "The onsets share the error of HSE06's gap. We have no test on such magnets, and in our tests on four magnetic dioxides of actinides HSE06 missed the measured gap by 0.3 eV on average.", "The remaining notes are on the crystal's structure and ground state.", "A partly filled 5f shell has several states in r²SCAN, and a calculation can end in one that is up to 0.1 eV per atom above the lowest, with another gap and another ranking of the magnetic orders. An order of the 5f electrons can distort a crystal far more here than it really does: in our tests it strained a cubic one by 3.5%.", "r²SCAN puts the filled 5f levels of plutonium too high and the empty ones too low, so the real gap may be much wider than r²SCAN's, as it was by 1.5 to 2 eV in our tests of three dioxides.", "r²SCAN+rVV10 can choose the wrong magnetic order, or give one to a crystal that really has none."], "caution": "Some of these results are doubtful; see the notes after them.", "values": {"refractive_index_at_long_wavelengths": 2.16, "electronic_permittivity": 4.65, "refractive_index_at_589_nm": 2.55, "refractive_index_at_589_nm_by_polarisation": {"at 29° from b": 2.15, "at 44° from c": 2.46, "at 47° from c": 2.97}, "birefringence_at_long_wavelengths": 0.4, "birefringence_at_589_nm": 0.819, "abbe_number": null, "onset_of_direct_absorption_at_1_per_μm_eV": 1.95, "onset_above_band_gap_eV": 0.06, "onset_of_direct_absorption_at_10_per_μm_eV": 2.31, "direct_absorption_at_589_nm_per_μm": 2.7, "efficiency_of_an_ideal_solar_cell_0.5_μm_thick_by_direct_absorption_percent": 22.4}, "structure": {"cell": {"a": 6.085, "b": 6.677, "c": 7.17, "alpha": 74.36, "beta": 79.86, "gamma": 83.22}, "sites": [["Pu", "2i", 0.0019, 0.2017, 0.2092], ["Cl", "2i", 0.1451, 0.1647, 0.5551], ["Cl", "2i", 0.1821, 0.5651, 0.1164], ["Cl", "2i", 0.3394, 0.6215, 0.6418], ["Cl", "2i", 0.4242, 0.022, 0.1766], ["F", "1a", 0, 0, 0]], "relaxed_in": "r²SCAN+rVV10", "starting_structure": "a calculated one from the Alexandria database"}, "ground_state": {"method": "r²SCAN+rVV10", "program": "dft", "energy_above_hull_meV_per_atom": 103, "magnetic_order": "antiferromagnetic"}, "notes_on_the_results": {"notes": ["Every transition is moved up by 1.06 eV, which makes the least direct gap 1.94 eV, as in HSE06. The band gap in HSE06 is 1.89 eV, and without phonons nothing is absorbed between the two.", "The transition across r²SCAN+rVV10's least direct gap is weak: its Kane energy 2|p|²/m is 0.01 eV, as a mean over polarisations. No transition at that point up to 3.0 eV higher has a mean Kane energy of 1 eV.", "Some polarisation reaches 1 per μm at 1.94 eV, and at 2.18 eV all of them do, a spread of 0.24 eV. The first polarisation lies at 36° from b and the last at 26° from b, 57° apart.", "Up to 9 eV, the mean ε₂, smoothed by 0.1 eV, has peaks of 3.6 at 3.6 eV and 2.0 at 6.7 eV.", "Light of 589 nm lies above the direct gap, so the index there is the real part of a complex one, which we haven't tested and which can change fast with the wavelength. The mean index rises by 0.0136 from 656 to 486 nm, for an Abbe number of 113.8, which doesn't count, since the crystal absorbs at or near those wavelengths.", "Sunlight (AM1.5G) offers 17.2 mA/cm² above the band gap of 1.89 eV, of which a film 500 nm thick on a mirror, with no reflection at its front, absorbs 15.3 by direct transitions. With only the radiative loss of a perfect absorber with that gap, a film's efficiency would be 22.4%. That is as uncertain as the absorption near the edge.", "The shift exceeds the gap that it corrects, so the strength of the absorption near the edge is uncertain. Where that absorption is strong, the index is uncertain too, even at long wavelengths. In a magnet one shift for all transitions is crude, and those within an ion's own shell, which colour many such crystals, are missing. With Pu, spin–orbit coupling could lower the edge by anything from almost nothing to about 1.2 eV, and no value from this spectrum is corrected for that. If p, d or f levels of Pu form a band edge, spin–orbit coupling mixes them, which can brighten a weak or forbidden transition, though not one that parity forbids, and can shrink the spread between polarisations. r²SCAN+rVV10 misplaces the f levels of Pu, so the transitions from or to them are unreliable.", "The remaining notes are on the crystal's structure and ground state.", "The crystal's relaxation began in space group C2/m with 11 atoms in the primitive cell, and didn't keep that symmetry.", "The ground state's moments on plutonium are the spins alone, without the orbital moments that spin–orbit coupling brings. The real moments on plutonium, and their order, may be quite different, or they may vanish.", "Against the structure on which the magnetic orders were first compared, the lowest one's relaxation strains the crystal by up to 4.6% and shifts atoms by up to 0.65 Å."]}, "run_times": {"this_property": ["HSE06 single point with band energies, 2 runs (22 atoms, 12 k-points, bands at 8 k-points, spin-polarised): 15 to 16 min each on 16 vCPUs.", "PBEsol+U single point, 2 runs (22 atoms, 8 k-points, spin-polarised): 59 s to 11 min each on 4 vCPUs (Intel Xeon).", "PBEsol+U search for the lowest filling of the orbitals (22 atoms, 8 k-points, spin-polarised, light settings): 10 min on 4 vCPUs (Intel Xeon).", "r²SCAN+rVV10 single point with independent-particle optics, with its SCF unconverged (22 atoms, 72 k-points, 148 empty bands, spin-polarised): 3.6 min on 16 vCPUs (AMD EPYC).", "r²SCAN+rVV10 single point with independent-particle optics (22 atoms, 72 k-points, 148 empty bands, k·p interpolation between the k-points, spin-polarised): 31 min on 16 vCPUs (AMD EPYC).", "r²SCAN+rVV10 single point with independent-particle optics (22 atoms, 72 k-points, 1 k-point for the optics, 81 empty bands, spin-polarised): 8.2 min on 32 vCPUs (Intel Xeon).", "Together these used 23 vCPU-hours."]}}